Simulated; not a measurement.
{"formula": "Y4CoIn", "space_group": "C2/c", "property": "magnetic ground state among collinear orders", "method": {"name": "r²SCAN", "program": "dft", "known_error": "On metals of V to Ni other than oxides and halides in our tests, it told rightly whether a magnet has a net moment or is an antiferromagnet in 82 of 96, made strong magnets' net moments 14% too large on average, and gave moments to 13 of 22 that have no magnetic order. Its competing phases and elements may have used any of our builds. Put on one zero, their energies agreed within 0.13 meV per atom in nine of ten, but about one magnetic run in fifty ended in another state."}, "notes": ["The moments are spins alone, and a site's is that within a sphere whose radius is about 0.4 of its atom's shortest bond.", "A label such as Y1 counts that element's sites, in the structure's order.", "r²SCAN puts the magnetic metals Cr, Fe and Co too low in energy beside many of their compounds, so one that has been made can seem unstable, most of all where that element is among its competing phases.", "Plain r²SCAN's moments in the antiferromagnetic metals that we tested were about right where the measured ones are large, but 1 to 2 μB too high where those are about 2 μB or less. Plain r²SCAN also gives moments, small or large, to many metals that have no magnetic order."], "caution": "Some of these results are doubtful; see the notes after them.", "values": {"magnetic_order": "antiferromagnetic", "kind_of_order_is_decided_in_this_method": true, "net_moment_μB_per_formula_unit": 0.0, "site_moments_μB": {"Y1": [0.13, -0.13], "Y2": [0.16, -0.16], "Co": [1.16, -1.16]}, "list_of_orders": [{"order": "the ground state's order (spins opposed in none of the Co–Co pairs at 3.08 Å and all at 7.78 Å)", "energy_meV_per_magnetic_atom": -8.1}, {"order": "parallel spins on Co", "energy_meV_per_magnetic_atom": 0}, {"order": "spins opposed in none of the Co–Co pairs at 3.08 Å and half at 7.78 Å", "energy_meV_per_magnetic_atom": 12.8}, {"order": "spins opposed in all of the Co–Co pairs at 3.08 Å and half at 7.78 Å", "energy_meV_per_magnetic_atom": 85}]}, "structure": {"cell": {"a": 8.674, "b": 12.85, "c": 6.187, "beta": 107.49}, "sites": [["Y", "8f", 0.1068, 0.1664, 0.0461], ["Y", "8f", 0.2193, 0.4217, 0.3951], ["Co", "4e", 0, 0.0011, 0.25], ["In", "4e", 0, 0.6256, 0.25]], "relaxed_in": "r²SCAN", "starting_structure": "a guess, made by putting other elements into a known structure and scaling its cell"}, "ground_state": {"method": "r²SCAN", "program": "dft", "energy_above_hull_meV_per_atom": 68}, "notes_on_the_results": {"notes": ["By their coarse meshes of k-points, the list's energies can be several meV off.", "The crystal's relaxation moved far from the starting structure.", "Another structure of this formula, one built by analogy with a form of Y₄IrIn, in space group F-43m, lies 28 meV per atom below the crystal.", "Spins are parallel out to 6.19 Å, and opposed in all of the Co–Co pairs at 7.75 Å and in all at 7.83 Å. The spins form alternating (010) layers, 6.4 Å apart.", "This is the lowest state found from 15 collinear starts. The list's distances and energies, per Co, are from rougher runs with fewer k-points, on the structure relaxed from parallel spins. With the two compared states relaxed and with the full k-points, this state lies 9.2 meV per Co below the state whose large Co spins are parallel. The list leaves out further states, from +86 up."]}}